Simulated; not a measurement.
{"formula": "NiSO4", "space_group": "Pnma", "property": "effective masses", "method": {"name": "r²SCAN+U without spin–orbit coupling or phonons, as the bare bands' conductivity masses, averaged over each edge's carriers at 300 K", "program": "The DFT code and BoltzTraP2 26.3.1"}, "notes": ["A carrier's mass is the harmonic mean over directions.", "The distance to the next band is the least at one k-point, among the states within 0.1 eV of the edge.", "The moments are held in their order, which a real crystal may have lost at 300 K. Another order, even of nearly the same energy, can halve or double a heavy mass.", "Values are capped at 50 mₑ. A heavier mass is only rough, and the interpolation's noise can make it far too light.", "These masses can depend strongly on the U, and with the same U two codes differed by a quarter in one of our tests. Real carriers in such a crystal may hop as small polarons, which are left out.", "Coordinates of k are in the reciprocal axes of the conventional cell.", "The remaining notes are on the crystal's structure and ground state.", "In our tests on oxides of divalent Mn or Ni, the gap in r²SCAN with a U was mostly too narrow, by up to 1.8 eV.", "r²SCAN+U can choose the wrong magnetic order, or give one to a crystal that really has none."], "caution": "Some of these results are doubtful; see the notes after them.", "values": {"electron_mass_mₑ": 11, "electron_masses_by_direction_mₑ": {"along a": 5.6, "along c": 12, "along b": "over 50"}, "electron_density_of_states_mass_mₑ": 12, "effective_density_of_conduction_states_at_300_K_per_cm3": 1.1e+21, "conduction_bottom_at": "zone-boundary point k = (0, 0.5, 0)", "distance_to_the_next_conduction_band_of_its_spin_eV": 0.0, "hole_mass_mₑ": 3.4, "hole_masses_by_direction_mₑ": {"along a": 2.3, "along b": 3.0, "along c": 9.9}, "hole_density_of_states_mass_mₑ": 4.5, "effective_density_of_valence_states_at_300_K_per_cm3": 2.4e+20, "valence_top_at": "zone-boundary point k = (0, 0.5, 0)", "distance_to_the_next_valence_band_of_its_spin_eV": 0.0}, "structure": {"cell": {"a": 8.58, "b": 6.508, "c": 4.735}, "sites": [["Ni", "4a", 0, 0, 0], ["S", "4c", 0.1782, 0.25, 0.4775], ["O", "4c", 0.1262, 0.25, 0.7787], ["O", "4c", 0.3537, 0.25, 0.4557], ["O", "8d", 0.1245, 0.0614, 0.3421]], "relaxed_in": "r²SCAN+U (U = 2.4 eV on Ni)", "starting_structure": "a guess, made by putting other elements into another crystal's structure, and relaxing or resizing it with learned potentials"}, "ground_state": {"method": "r²SCAN+U", "program": "dft", "energy_above_hull_meV_per_atom": 8, "magnetic_order": "antiferromagnetic"}, "notes_on_the_results": {"notes": ["Electrons, whose edge lies at the zone-boundary point k = (0, 0.5, 0): 5.61 mₑ along a, 11.7 along c and 130 along b, with a harmonic mean of 11.1. Their density-of-states mass, with all bands and valleys, is 12.3 mₑ. At the edge's own wavevector, the next band of its spin lies 0.17 eV higher. Among the states within 0.1 eV of the edge, that vertical distance falls to zero.", "The remaining notes are on the crystal's structure and ground state.", "The crystal lies 8 meV per atom above another structure of this formula, a measured one (COD 2310561) in space group Cmcm."], "on_the_method": {"known_error": "We have no test on magnets or on bands as narrow as its electrons' and holes', whose masses depend strongly on the functional and the U, and whose real carriers often hop as small polarons."}}, "run_times": {"this_property": ["r²SCAN+U single point with band energies, 5 runs (24 atoms, 144 k-points, spin-polarised): from 22 s (bands at 287 k-points) to 92 s (bands at 262 k-points) on 16 vCPUs, summing to 5.2 min.", "BoltzTraP2, band interpolation and Boltzmann transport (24 atoms, 20 bands, 580 irreducible k-points): 9 s on 4 vCPUs (Intel Xeon).", "Together these used 84 vCPU-minutes."]}}